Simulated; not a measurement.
{"film": "NiAl", "face": "NiAl(110)", "precursor": "Ni(EtCp)2", "co_reactants": ["Al(C2H5)3"], "abbreviations": {"EtCpH": "1-ethylcyclopentadiene, C7H10", "EtCp": "ethylcyclopentadienyl, C7H9"}, "about": "A calculated cycle of thermal atomic layer deposition (ALD), in growth on one face of the film itself, so it says nothing of nucleation on another material. Its values are calculated, and use a measurement only where they say so. The precursor and the process may never have been tried, and volatility wasn't calculated. * marks an adsorbed species, (g) a gas and (s) a solid. Formulas show which atoms are joined, and no multiple bonds.", "caveat": "In rev-vdW-DF2's tests of this slab with Cl, CO and an adatom, a finer k-mesh than the energies' moved an energy of adsorption by up to 0.02 eV (1.2%), a wider cell (where the site was the same) by 0.01 eV (1.1%), and more held layers by 0.04 eV (2.9%), where the percentages are of those energies' mean size.", "series": ["Thermal ALD on NiAl(110) with Al(C2H5)3, in which the metal's precursor changes", "Thermal ALD on NiAl(110) from Ni(EtCp)2, in which the co-reactant changes", "Thermal ALD from Ni(EtCp)2 and Al(C2H5)3, in which the film or its face changes"], "conditions": "Ni(EtCp)2 at 10 Pa for 2 s, then Al(C2H5)3 at 100 Pa for 10 s, each followed by 5 s in vacuum. Single Al(C2H5)3 units are in equilibrium with larger molecules, which are taken to land as such units with no barrier.", "method": {"slab": "The slab was cut from the crystal at rev-vdW-DF2's lattice (a = 2.881 Å), and is 6.2 Å thick, with its lowest 50% of atoms held and Al and Ni outermost. In rev-vdW-DF2 it had the lowest surface energy of 8 endings of 5 low-index faces that aren't polar, each in its smallest cell, at chemical potentials midway between those of the film's equilibria with its two neighbouring solids.", "dft": "Plane-wave PAW DFT in our DFT code. Each adsorbed fragment and each step was calculated alone on a slab about 11 to 14 Å wide. Learned potentials proposed poses and paths, and rev-vdW-DF2 gave the structures and the adsorbates' harmonic vibrations. r²SCAN+rVV10, optB88-vdW and RPBE are single points on those. optB88-vdW is close kin to rev-vdW-DF2, so their agreement shows little. RPBE has no dispersion, and can leave a molecule unbound on those structures, which acts as a false barrier to its landing, so its kinetics means little for bulky precursors.", "network": "The steps were listed by rule: the loss of each ligand, the scissions of small fragments, chosen transfers of H and of ligands, and the ways to volatile products. A step outside that list may be faster. A metal complex or silane that any of our cycles doses is taken only in the pose in which it lands, even where a step makes it on the face. Some have a form that is lower by 0.2 to about 2 eV, so such a step can be far too slow. A larger ligand breaks down only by the one or two routes that a rough search with the learned potential PET-MAD found easiest, and takes H in one order. That choice matters: for one Ru precursor, adding other cycles' carbon fragments cut the growth 7 to 600 times, and the precursor's own deposition thousands of times. The co-reactant by itself runs on all this cycle's steps, which depend on the precursor's ligands, so its own deposit, and whether growth counts as self-limited, can differ greatly between cycles on one face.", "rates": "Harmonic transition-state theory, on the adsorbates' own modes less a saddle's lowest, with those under 50 cm⁻¹ raised to that, and ideal gases with their full entropy. There's no tunnelling, and equivalent paths count once. Diffusion and a molecule's landing in its adsorbed state are assumed to have no barrier. An atom joins or leaves a solid, with no barrier, as a bare adatom. On a flat face a lone one usually lies well above the solid, so the last ligand may leave more easily at a real step or island. A metal atom can also do so with one of the face's O, as at a kink, and in a further run with one halogen. Either can give etching, which may or may not be real. Where DFT's layers of a compound film's own elements, or of Al or Zn, gather into islands, atoms also pass straight between those and the solids, which can speed etching as well as growth, though a step's values are a lone adatom's. Other atoms first have to leave theirs.", "simulation": "Our own mean-field rate equations, with 15 sites a nm² and nothing fitted to measurements, ran from the clean face for up to 100 cycles. Residues can go on building up for thousands, so even a growth that isn't marked as still changing may later fall, or stop. By-products never return, one with a metal, Si or B but no C or H leaves no faster than its vapour pressure in that functional allows (where it isn't also a reactant, and the calculated solids and 100 Pa of O2 can make it up; RPBE's is often many powers of ten above the others', and can give false etching), and the face keeps its structure. In a cycle, residues stay on top and block the face, and a solid that their chemical potentials favour is only noted. The precursor was also run by itself, on the steps that all its cycles on this face share, and once more with its metal's carbides, nitrides, oxides and phosphides free to grow and one atomic layer of the film within reach. Any carbon of its own can also become graphite, with no barrier, in a third such run, and in no other. In those three its own O, and its N except on a nitride, are crowded as its other fragments are. No other solid has a surface of its own, so the model can miss the growth of an oxide that ends a real window. The cycles ended sooner only where they repeated exactly, or were very slow to integrate. Any others are marked as still changing if their deposit varied by over 5% plus 0.005 atoms a nm² in the last 30, unless they swing. A swing's mean can depend on the time steps. The metal and each calculated compound of the film's two elements can grow, with no barrier to nucleation or to mixing, though a bare metal atom reaches a compound only through its pure solid, and one atomic layer of the earlier film can react in each cycle, or in the whole of a reactant's run by itself. Many windows rest on that depth. Bare foreign adatoms that are under 1e-20 a site name no solid, unless the face also holds islands of them, or bare carbon chains.", "crowding": "A fragment's binding weakens as in DFT's layers of it, or of one with the same two or more atoms other than H, and steeply beyond the densest, which a small cell can make too sharp for a large ligand. Any other, and NH3, is raised by the layer's spreading pressure times its van der Waals footprint, and if it's volatile by at most its binding. Any attraction in DFT's layers is left out, unless single atoms gather into islands. A gas with a calculated vapour pressure counts as volatile above 1e-4 Pa, a sharp switch that can itself start or stop the growth. Only this cycle's own layers lend their curves, so another cycle on this face may crowd the same fragment differently. A molecule that may lie on top of the layer takes almost no room, so one that evaporates slowly can pile up past a layer. A metal complex's saddle is raised as its reactants are, and any other by the mean of its two sides. There are no hydrogen bonds between unlike species, so NH3 and H2O are hindered too much. In 5678 of our rev-vdW-DF2 calculations of a fragment or a saddle in a layer of another, made after this rule was chosen, the mean rise was 0.52 eV, and 0.80 eV by this rule, whose mean error was 0.50 eV (77% of the rises' mean size). 40% of those layers were of O, CO, Cl or F, and 75% on pure metals. A full layer can jam, since a step's products need their whole size in it, which can give a false lack of growth. Growth can be very sensitive to those sizes: making one residue 7% smaller cut one cycle's a hundredfold, and giving fragments that differ only in H their own sizes, in place of one, moved some onsets by over 200 K, in several functionals alike. The model also assumes that H crowds only H, that bare metal atoms crowd only each other, that a co-reactant's own O, N, halogen, Si, B, Al or Zn species crowd only each other (but for O beside a halide or oxide precursor), and that all the rest crowd each other. In DFT's layers those groups do crowd each other. The assumption stands in for a real layer's defects and for reactions on top of it, so the groups' amounts can add up to more than a real face holds. One further run has a single group. Where a layer was calculated in two cells, and its lone fragment binds more strongly in the wider one than in the narrower, that gain is left out, as is any smaller repulsion."}, "checks_against_measurements": ["This model missed our pass mark against published processes (70% of each outcome right, and temperatures within 50 K, better than guessing their median and 75% in order). So did an earlier version, whose cases guided its changes. It ran at its own doses, on flat faces, and is fitted to no case, but wasn't built blind to any. Growth counted, self-limited or not, at any temperature that the paper tried, unless one foreign solid stayed favoured. The figures are rev-vdW-DF2's. Its new cases are too few for a pass. Of 6 processes that grew the metal, it grew it in 3, but all of those are just old cases with one more dose. In 6 that grew an oxide or a nitride, it grew no metal, but nothing else either. For 7 precursors, its temperatures of decomposition were a mean 219 K from the published ones (42% of the absolute temperature; +162 K with its sign), or 120 K (23%; +40 K) if their carbon can become graphite, against 85 K for guessing their median. Many of the published ones are only upper bounds, and one is disputed. On the old cases, which are no test of the changes, it grew the metal in 19 of the 24 that did (RPBE in 4, and rev-vdW-DF2 in 2 if every adsorbate crowds every other), and wrongly in 3 of the 11 that didn't. It was off by 78 K (16%; +58 K) in 18 lowest reported temperatures of growth, against 47 K for guessing, and by 267 K (50%; +255 K) in 8 of decomposition, or 126 K (24%; +37 K) with graphite, against 86 K. Temperatures outside 50 to 650 °C count as those ends, and without graphite 9 of the 15 precursors didn't decompose below 650 °C. Most of the processes that grew the metal burn the ligands of Ru, Rh or Ir, and none confirms the model's growth from a chloride, or of a silicide or an aluminide.", "Against the tabulated enthalpies of 26 whole reactions of 12 precursors (halides, carbonyls and RuO₄), for each molecule of precursor, the mean absolute error was 1.57 eV (47% of the mean size) in rev-vdW-DF2, 1.59 (47%) in r²SCAN+rVV10, 1.94 (57%) in optB88-vdW and 1.76 (52%) in RPBE. Every one was too far uphill in every method, so the methods' spread doesn't show this error. VASP repeated three of them in all but RPBE, and was a further 0.05 to 0.36 eV uphill (2% to 13% of the error). In rev-vdW-DF2, 93 differences between them of over 0.3 eV (5.1 on average) were 15% off, and 95% had the right sign. So rev-vdW-DF2 missed our pass mark (0.5 eV and 15%). For 3 that burn two precursors' ligands, the mean absolute error was 5.53 eV (8.9% of the mean size) in rev-vdW-DF2, 4.46 (7.1%) in r²SCAN+rVV10, 5.67 (9.1%) in optB88-vdW and 4.88 (7.8%) in RPBE. So rev-vdW-DF2 missed our pass mark (the same).", "Against 15 barriers of small molecules on Ru, Rh, Ir and NiAl, derived from measurements (three are those of functionals that match molecular beams, one of them RPBE), the mean absolute error was 0.41 eV (46% of the mean size) in rev-vdW-DF2, 0.50 (55%) in r²SCAN+rVV10, 0.35 (39%) in optB88-vdW and 0.16 (18%) in RPBE. On average rev-vdW-DF2 put the 7 from the gas 0.56 eV (77%) too low, the 5 splittings on the surface 0.29 eV (31%) too low and the 3 recombinations 0.28 eV (22%) too high. In rev-vdW-DF2, 29 differences between them of over 0.2 eV (0.87 on average) were 58% off, and 86% had the right sign. So rev-vdW-DF2 missed our pass mark (0.2 eV and 25%, with differences under 50% off and 85% right in sign). RPBE met it. Trends between faces are barely tested. No measured case had a halogen, a precursor or a large ligand, or was on Mo or a silicide.", "Against 9 binding energies of H, O and small molecules on Ru, Rh and Ir, derived from measurements, the mean absolute error was 0.33 eV (29% of the mean size) in rev-vdW-DF2, 0.49 (43%) in r²SCAN+rVV10, 0.33 (29%) in optB88-vdW and 0.29 (25%) in RPBE. In rev-vdW-DF2, all of them were too strong. RPBE's error is mostly that of NH₃ and two alkanes, which it binds too weakly or not at all. In rev-vdW-DF2, 7 differences between them of over 0.2 eV (0.61 on average) were 25% off, and 100% had the right sign. So rev-vdW-DF2 missed our pass mark (0.2 eV and 25%, with differences under 50% off and 85% right in sign). Trends between faces are barely tested. No measured case had a halogen, a precursor or a large ligand, or was on Mo or a compound."], "this_network": {"fragments": 56, "steps": {"with a saddle": 69, "with no saddle on their lowest proposed path": 1, "with an estimated top": 3}, "layers": 10}, "how_steps_are_given": "Each functional's list is the reaction energy and the barrier (electronic, in eV), and log10 of the rate constant per second at 200, 300 and 400 °C. All are for the bare face, and count from reactants that lie apart, so crowding changes them. A rate is the constant times each reactant's coverage, and a landing's is for one site at its dose's pressure. The bonds and the prefactor are rev-vdW-DF2's, and the prefactor goes with the electronic barrier at 300 °C. The lists of fastest steps rank only scissions, chosen transfers and desorption, and not additions or most other reverse steps, which may be faster.", "cycle": {"simulation": "rev-vdW-DF2's at 400 °C", "outcome": "the cycles deposit an excess of the co-reactant's metal, with solid C favoured; the co-reactant by itself, from the clean face, goes on depositing its own metal; the precursor by itself deposits more if its residues can form Ni3C (which is unstable to its elements at 300 °C, and so stands for an impure film)", "route": "A closed route for one unit of film, which doesn't run at any useful rate. It's pieced together from the commonest steps in any of that simulation's cycles, with a preference for taking up a co-reactant and for ordinary by-products.", "net": {"reaction": "Ni(EtCp)2(g) + Al(C2H5)3(g) → NiAl(s) + 2 cyclo[C(CHCH3)CHCHCHCH](g) + 3 C2H4(g) + 5/2 H2(g)", "electronic energy, and free energy at 200, 300 and 400 °C with each gas at 1 bar, in eV": {"rev-vdW-DF2": [2.78, -1.45, -2.19, -2.92], "r²SCAN+rVV10": [3.69, -0.54, -1.27, -2.0], "optB88-vdW": [2.81, -1.42, -2.15, -2.88], "RPBE": [2.1, -2.13, -2.86, -3.59]}, "agreement": "The functionals agree on the sign at 300 °C, where they differ by up to 1.59 eV, or 75% of its mean size.", "by_other_methods": {"about": "Enthalpy at 298 K, partly from measurement. The gases and the solid's free atoms are in each method, in Gaussians, with rev-vdW-DF2's vibrations. The atoms condense by their elements' measured enthalpies of sublimation (CRC Handbook, 2000), and a compound forms from its elements in rev-vdW-DF2. It has no spin–orbit coupling, whose lowering of a heavy atom would put deposition further downhill. No rate or simulation uses it. Against the tabulated enthalpies of 12 reductions of gaseous halides and oxides by H₂, the mean absolute error was 0.46 eV (20% of the mean size) in ωB97M-V, 0.55 (23%) in ωB97M(2) and 0.35 (15%) in CCSD(T). So ωB97M-V missed our pass mark (0.5 eV and 15%). On the 26 reactions by which the slabs' methods were checked, the mean absolute error was 0.72 eV (21% of the mean size) in ωB97M-V, 0.85 (25%) in ωB97M(2) and 0.32 (9.4%) in CCSD(T). On the 3 that burn ligands, the mean absolute error was 1.68 eV (2.7% of the mean size) in ωB97M-V, 1.68 (2.7%) in ωB97M(2) and 0.32 (2.1%) in CCSD(T) (on the 1 that gave a value). No scored case had Rh or Ir. The double hybrid ωB97M(2) can break down on Ni and Co complexes: it gives 4.0 eV for Ni(CO)4 → Ni + 4 CO, over twice CCSD(T)'s 1.9. No scored case had Co.", "enthalpy_at_25_°C_eV": {"ωB97M-V": 2.79, "ωB97M(2)": 3.69}}}, "doses": [{"dose": "Ni(EtCp)2", "sum": "Ni(EtCp)2(g) + Al* → NiAl(s) + 2 cyclo[C(CHCH3)CHCHCHCH](g) + H2(g)", "steps": [{"step": "Ni(EtCp)2(g) → Ni(EtCp)2*", "rev-vdW-DF2": [-1.04, 0.0, 3.7, 3.7, 3.6], "r²SCAN+rVV10": [-1.03, 0.0, 3.7, 3.7, 3.6], "optB88-vdW": [-1.14, 0.0, 3.7, 3.7, 3.6], "RPBE": [0.18, 0.18, -4.7, -4.2, -3.8]}, {"step": "Ni(EtCp)2* → Ni(EtCp)* + (EtCp)*", "rev-vdW-DF2": [-1.71, 0.75, 5.7, 6.9, 7.8], "r²SCAN+rVV10": [-1.71, 0.88, 4.4, 5.8, 6.9], "optB88-vdW": [-1.54, 0.78, 5.4, 6.7, 7.6], "RPBE": [-0.74, 1.16, 1.4, 3.3, 4.7], "bonds_at_the_saddle": "Ni–C 2.02 Å", "log10_prefactor": 13.6}, {"step": "Ni(EtCp)* → Ni(cyclo[C(CHCH3)CHCHCHCH])* + H*", "rev-vdW-DF2": [0.62, 1.03, 3.7, 5.3, 6.5], "r²SCAN+rVV10": [0.63, 1.07, 3.3, 5.0, 6.2], "optB88-vdW": [0.64, 1.06, 3.3, 5.0, 6.2], "RPBE": [0.87, 1.18, 2.1, 3.9, 5.3], "bonds_at_the_saddle": "C–H 1.90 Å", "log10_prefactor": 14.4}, {"step": "Ni(cyclo[C(CHCH3)CHCHCHCH])* → Ni* + cyclo[C(CHCH3)CHCHCHCH]*", "note": "Its top is the highest of several saddles.", "rev-vdW-DF2": [1.04, 1.35, -1.0, 1.4, 3.2], "r²SCAN+rVV10": [1.09, 1.43, -1.9, 0.7, 2.6], "optB88-vdW": [1.11, 1.43, -1.8, 0.8, 2.6], "RPBE": [1.38, 1.69, -4.6, -1.5, 0.6], "bonds_at_the_saddle": "Ni–C 2.83 Å", "log10_prefactor": 13.3}, {"step": "(EtCp)* → cyclo[C(CHCH3)CHCHCHCH]* + H*", "rev-vdW-DF2": [0.2, 0.8, 5.9, 7.1, 8.0], "r²SCAN+rVV10": [0.15, 0.82, 5.8, 7.0, 7.9], "optB88-vdW": [0.2, 0.84, 5.5, 6.8, 7.7], "RPBE": [0.45, 0.95, 4.4, 5.9, 6.9], "bonds_at_the_saddle": "C–H 1.78 Å", "log10_prefactor": 14.2}, {"step": "cyclo[C(CHCH3)CHCHCHCH]* → cyclo[C(CHCH3)CHCHCHCH](g)", "times": "2", "rev-vdW-DF2": [1.34, 1.34, 4.6, 7.0, 8.7], "r²SCAN+rVV10": [1.61, 1.61, 1.7, 4.6, 6.7], "optB88-vdW": [1.26, 1.26, 5.5, 7.8, 9.3], "RPBE": [-0.28, 0.0, 13.0, 13.1, 13.1], "log10_prefactor": 18.8}, {"step": "2 H* → H2*", "note": "Its top is the highest of several saddles.", "rev-vdW-DF2": [0.57, 0.78, 5.4, 6.9, 7.9], "r²SCAN+rVV10": [0.86, 0.87, 4.4, 6.1, 7.3], "optB88-vdW": [0.44, 0.78, 5.5, 7.0, 8.0], "RPBE": [0.36, 0.74, 5.8, 7.3, 8.3], "bonds_at_the_saddle": "H–H 1.26 Å", "log10_prefactor": 13.8}, {"step": "H2* → H2(g)", "rev-vdW-DF2": [0.04, 0.04, 11.8, 11.7, 11.6], "r²SCAN+rVV10": [0.04, 0.04, 11.8, 11.7, 11.6], "optB88-vdW": [0.05, 0.05, 11.6, 11.6, 11.5], "RPBE": [-0.01, 0.0, 12.3, 12.1, 11.9], "log10_prefactor": 12.0}, {"step": "Ni* → Ni(s)", "reaction_energy_eV": {"rev-vdW-DF2": -0.96, "r²SCAN+rVV10": -1.2, "optB88-vdW": -0.92, "RPBE": -0.87}}, {"step": "Ni(s) + Al* → NiAl(s)", "reaction_energy_eV": {"rev-vdW-DF2": -1.5, "r²SCAN+rVV10": -1.62, "optB88-vdW": -1.43, "RPBE": -1.6}}]}, {"dose": "Al(C2H5)3", "sum": "Al(C2H5)3(g) → Al* + 3 C2H4(g) + 3/2 H2(g)", "steps": [{"step": "Al(C2H5)3(g) → Al(C2H5)3*", "rev-vdW-DF2": [-1.2, 0.0, 4.9, 4.8, 4.8], "r²SCAN+rVV10": [-1.37, 0.0, 4.9, 4.8, 4.8], "optB88-vdW": [-1.25, 0.0, 4.9, 4.8, 4.8], "RPBE": [0.16, 0.16, -3.0, -2.5, -2.1]}, {"step": "Al(C2H5)3* → Al(C2H5)2* + C2H5*", "rev-vdW-DF2": [-0.11, 11.1, 11.5, 11.8], "r²SCAN+rVV10": [-0.06, 0.19, 11.3, 11.7, 11.9], "optB88-vdW": [-0.11, 0.27, 10.5, 11.0, 11.3], "RPBE": [-0.32, 0.26, 10.6, 11.1, 11.4], "bonds_at_the_saddle": "Al–C 3.17 Å", "log10_prefactor": 13.4}, {"step": "Al(C2H5)2* → Al(C2H5)* + C2H5*", "rev-vdW-DF2": [0.32, 0.43, 7.0, 7.8, 8.3], "r²SCAN+rVV10": [0.33, 0.35, 7.9, 8.5, 8.9], "optB88-vdW": [0.32, 0.47, 6.6, 7.4, 8.0], "RPBE": [0.27, 0.61, 5.0, 6.1, 6.9], "bonds_at_the_saddle": "Al–C 3.11 Å", "log10_prefactor": 11.5}, {"step": "Al(C2H5)* → Al* + C2H5*", "rev-vdW-DF2": [1.25, 1.41, -2.5, 0.0, 1.8], "r²SCAN+rVV10": [1.5, 1.6, -4.6, -1.7, 0.4], "optB88-vdW": [1.2, 1.41, -2.5, 0.1, 1.9], "RPBE": [1.52, 1.84, -7.1, -3.8, -1.4], "bonds_at_the_saddle": "Al–C 3.06 Å", "log10_prefactor": 12.4}, {"step": "C2H5* → C2H4* + H*", "times": "3", "rev-vdW-DF2": [0.06, 0.78, 5.2, 6.5, 7.3], "r²SCAN+rVV10": [-0.15, 0.64, 6.7, 7.7, 8.4], "optB88-vdW": [0.21, 0.94, 3.5, 5.0, 6.1], "RPBE": [0.27, 0.94, 3.5, 5.0, 6.1], "bonds_at_the_saddle": "C–H 1.50 Å", "log10_prefactor": 13.3}, {"step": "C2H4* → C2H4(g)", "times": "3", "rev-vdW-DF2": [0.49, 0.49, 11.4, 12.1, 12.6], "r²SCAN+rVV10": [0.65, 0.65, 9.7, 10.7, 11.4], "optB88-vdW": [0.44, 0.44, 12.0, 12.6, 13.0], "RPBE": [-0.11, 0.0, 13.0, 13.1, 13.1], "log10_prefactor": 16.5}, {"step": "2 H* → H2*", "times": "3/2", "values": "as above"}, {"step": "H2* → H2(g)", "times": "3/2", "values": "as above"}]}]}, "competing_reactions": {"fastest_steps_of_each_reactant_and_ligand": {"Ni(EtCp)2*": [{"step": "Ni(EtCp)2* → Ni(EtCp)2(g)", "rev-vdW-DF2": [1.04, 1.04, 8.6, 10.3, 11.5], "r²SCAN+rVV10": [1.03, 1.03, 8.7, 10.4, 11.6], "optB88-vdW": [1.14, 1.14, 7.5, 9.4, 10.7], "RPBE": [-0.18, 0.0, 13.0, 13.1, 13.1], "log10_prefactor": 19.4}, {"step": "Ni(EtCp)2* → Ni(EtCp)* + (EtCp)*", "values": "as above"}, {"step": "Ni(EtCp)2* → Ni(cyclo[C(CHCH3)CHCHCHCH])(EtCp)* + H*", "rev-vdW-DF2": [-0.38, 0.87, 4.8, 6.1, 7.0], "r²SCAN+rVV10": [-0.43, 1.11, 2.2, 4.0, 5.2], "optB88-vdW": [-0.17, 0.95, 3.9, 5.4, 6.4], "RPBE": [1.04, 1.22, 1.0, 3.0, 4.4], "bonds_at_the_saddle": "C–H 1.79 Å", "log10_prefactor": 13.7}], "Al(C2H5)3*": [{"step": "Al(C2H5)3* → Al(C2H5)2* + C2H5*", "values": "as above"}, {"step": "Al(C2H5)3* → Al(C2H5)3(g)", "rev-vdW-DF2": [1.2, 1.2, 6.4, 8.5, 9.9], "r²SCAN+rVV10": [1.37, 1.37, 4.5, 6.9, 8.6], "optB88-vdW": [1.25, 1.25, 5.8, 8.0, 9.5], "RPBE": [-0.16, 0.0, 13.0, 13.1, 13.1], "log10_prefactor": 19.0}], "(EtCp)*": [{"step": "(EtCp)* → cyclo[C(CHCH3)CHCHCHCH]* + H*", "values": "as above"}], "C2H5*": [{"step": "C2H5* → CH3CH* + H*", "rev-vdW-DF2": [0.35, 0.78, 5.6, 6.9, 7.7], "r²SCAN+rVV10": [0.12, 0.67, 6.9, 7.9, 8.6], "optB88-vdW": [0.5, 0.88, 4.5, 5.9, 6.9], "RPBE": [0.62, 1.0, 3.3, 5.0, 6.1], "bonds_at_the_saddle": "C–H 1.88 Å", "log10_prefactor": 13.7}, {"step": "C2H5* → C2H4* + H*", "values": "as above"}, {"step": "C2H5* → CH2* + CH3*", "rev-vdW-DF2": [0.75, 1.4, -1.8, 0.6, 2.4], "r²SCAN+rVV10": [0.45, 1.27, -0.5, 1.7, 3.3], "optB88-vdW": [0.91, 1.53, -3.2, -0.5, 1.4], "RPBE": [1.13, 1.62, -4.2, -1.3, 0.7], "bonds_at_the_saddle": "C–C 2.12 Å", "log10_prefactor": 12.9}]}, "the_precursor_alone": {"about": "One dose and purge of the precursor on the clean face at 400 °C, in rev-vdW-DF2's simulation.", "gases_given_off_less_taken_up_per_nm2": {"cyclo[C(CHCH3)CHCHCHCH](g)": 50, "H2(g)": 26, "Ni(EtCp)2(g)": -25, "EtCpH(g)": 0.0077}, "left_on_each_nm2": {"Ni*": 1.7, "C2*": 0.15, "C*": 0.11, "CCCHCHCC*": 0.056}, "one_of_its_routes": "Ni(EtCp)2(g) → Ni(s) + 2 cyclo[C(CHCH3)CHCHCHCH](g) + H2(g)", "steps": [{"step": "Ni(EtCp)2(g) → Ni(EtCp)2*", "values": "as above"}, {"step": "Ni(EtCp)2* → Ni(EtCp)* + (EtCp)*", "values": "as above"}, {"step": "Ni(EtCp)* → Ni(cyclo[C(CHCH3)CHCHCHCH])* + H*", "values": "as above"}, {"step": "Ni(cyclo[C(CHCH3)CHCHCHCH])* → Ni* + cyclo[C(CHCH3)CHCHCHCH]*", "values": "as above"}, {"step": "(EtCp)* → cyclo[C(CHCH3)CHCHCHCH]* + H*", "values": "as above"}, {"step": "cyclo[C(CHCH3)CHCHCHCH]* → cyclo[C(CHCH3)CHCHCHCH](g)", "times": "2", "values": "as above"}, {"step": "2 H* → H2*", "values": "as above"}, {"step": "H2* → H2(g)", "values": "as above"}, {"step": "Ni* → Ni(s)", "values": "as above"}]}, "by_thermodynamics": {"about": "Each reactant's most favourable overall reaction by itself or with the film, whatever its rate, among the calculated solids and this network's gases, by rev-vdW-DF2's free energy at 300 °C.", "Ni(EtCp)2": {"reaction": "3/2 NiAl(s) + Ni(EtCp)2(g) → 1/2 Ni5Al3(s) + 19/2 C(s) + 9/2 CH4(g)", "electronic energy, and free energy at 200, 300 and 400 °C with each gas at 1 bar, in eV": {"rev-vdW-DF2": [-6.07, -8.1, -8.47, -8.82], "r²SCAN+rVV10": [-5.8, -7.83, -8.2, -8.55], "optB88-vdW": [-6.22, -8.25, -8.62, -8.97], "RPBE": [-5.11, -7.14, -7.51, -7.86]}, "agreement": "The functionals agree on the sign at 300 °C, where they differ by up to 1.11 eV, or 14% of its mean size."}, "Al(C2H5)3": {"reaction": "2 NiAl(s) + Al(C2H5)3(g) → Ni2Al3(s) + 9/4 C(s) + 15/4 CH4(g)", "electronic energy, and free energy at 200, 300 and 400 °C with each gas at 1 bar, in eV": {"rev-vdW-DF2": [-2.68, -4.12, -4.39, -4.65], "r²SCAN+rVV10": [-2.75, -4.18, -4.45, -4.71], "optB88-vdW": [-2.64, -4.08, -4.34, -4.6], "RPBE": [-2.52, -3.95, -4.22, -4.48]}, "agreement": "The functionals agree on the sign at 300 °C, where they differ by up to 0.23 eV, or 5% of its mean size."}}, "decomposition_in_the_gas": {"method": "Single points in Gaussian bases in our DFT code, on PBE0-D3(BJ) structures, for the single steps that a search with the learned potential OrbMol-v2 found likeliest. Saddles have transition-state theory's rates, and bonds that break without one a ceiling, from rejoining at every collision. The rates are for 10 Pa of the vapour in 100 Pa of N2, and are forward ones alone, so less is lost where the products rejoin. Surfaces, chains and routes of several steps aren't counted, and can be far faster. Against 5 measured rates of silanes' and aluminium alkyls' eliminations at high pressure, the rates were off by a mean factor of 18.1 in ωB97M-V, 19.8 in PBE0-D3(BJ) and 86.0 in r²SCAN-D4. As free-energy barriers, in ωB97M-V, 8 differences between them of over 0.2 eV (0.68 on average) were 29% off, and 100% had the right sign. So ωB97M-V missed our pass mark (tenfold, with differences under 50% off and 85% right in sign). No transition metal's rate was checked, nor the slowing at low pressure. These rates aren't in the simulation.", "Ni(EtCp)2": {"fastest_at_400_°C": "Ni(EtCp)2 → NiH(EtCp) + cyclo[C(CHCH3)CHCHCHCH]", "log10 of a ceiling on the calculated channels' forward rate per second at 200, 300 and 400 °C": {"ωB97M-V": [-12.8, -8.1, -4.6], "PBE0-D3(BJ)": [-11.4, -7.0, -3.7], "r²SCAN-D4": [-8.5, -4.0, -0.8], "ωB97M(2)": [-11.2, -6.0, -2.4]}}, "Al(C2H5)3": {"fastest_at_400_°C": "Al(C2H5)3 → AlH(C2H5)2 + C2H4", "log10 of the calculated channels' forward rate per second at 200, 300 and 400 °C": {"ωB97M-V": [-1.5, 1.0, 2.8], "PBE0-D3(BJ)": [-0.8, 1.6, 3.3], "r²SCAN-D4": [0.5, 2.6, 4.2], "ωB97M(2)": [-2.0, 0.6, 2.4], "CCSD(T)": [-1.8, 0.8, 2.6]}}}}, "simulated_growth": {"about": "Simulated every 25 °C. Growth is the metal's atoms a nm² in the last cycle, and counts from 0.15. It's unlimited, as in chemical vapour deposition, if it's over 30 or if a dose of the precursor by itself still deposits over a quarter as much after 200 to 1,900 s of it, on the shared steps, which lack any traps or routes that this cycle's add. That deposit may then still be changing, by tenfold or more. What one reactant deposits otherwise is named at about that share, and etching is a net loss of the metal. Such rates assume an endless supply of gas. Self-limited growth needn't be saturated, since the cycle may clear the residues that stop a reactant by itself. A window is where growth is self-limited, the metal's share of the deposit is within 9 at.% of the film's, the precursor doesn't go on depositing with its residues, and no foreign solid is named. One is named only if it's favoured at the end of every dose (in unlimited growth, of the precursor's), among the elements and the incomplete set of compounds, nearly all binary, that were calculated. The face also has to hold over one atom a nm² of each of its foreign elements, even if only in whole ligands, so a solid may be favoured within a window too. Of several, the one that gains most for each of its atoms is named, though another may be more stable. All four functionals put every checked deposition from a halide, a carbonyl or RuO4 too far uphill, by about half of its enthalpy's mean size, so a lack of growth, or etching, may be false even where they agree.", "doubt": "Any metal from the precursor by itself grows at this compound face's rates, though it would soon cover the face, so such growth may be false. The precursor's carbon has no sink in the model's main runs, so any that stays shuts the face, and limits the growth by assumption. A lack of deposition by the precursor alone, or a window's upper end, is therefore no sign that it's stable. In the other limit, if its carbon can also become graphite with no barrier, which may be too easy, the precursor alone first goes on depositing at 225 °C in rev-vdW-DF2. Only bare C atoms and chains become graphite, so any other fragments can jam the face, and delay that by over 100 K.", "rev-vdW-DF2": {"outcomes": {"50 to 300 °C": "no growth of NiAl, with solid C favoured", "325 °C": "no growth of NiAl, with solid C favoured; the co-reactant by itself, from the clean face, goes on depositing its own metal", "350 °C": "no growth of NiAl, with solid C favoured; the co-reactant by itself, from the clean face, goes on depositing its own metal; the precursor by itself deposits more if its residues can form Ni3C (which is unstable to its elements at 300 °C, and so stands for an impure film)", "375 to 450 °C": "the cycles deposit an excess of the co-reactant's metal, with solid C favoured; the co-reactant by itself, from the clean face, goes on depositing its own metal; the precursor by itself deposits more if its residues can form Ni3C (which is unstable to its elements at 300 °C, and so stands for an impure film)", "475 to 525 °C": "the cycles deposit an excess of the co-reactant's metal, with solid C favoured; the precursor by itself deposits more if its residues can form Ni3C (which is unstable to its elements at 300 °C, and so stands for an impure film)", "550 to 650 °C": "no growth of NiAl, with solid C favoured; the precursor by itself deposits more if its residues can form Ni3C (which is unstable to its elements at 300 °C, and so stands for an impure film)"}, "°C": [100, 150, 200, 250, 300, 350, 400], "Ni in a cycle": [0, 0, 0, 0, 0, 0, 0], "Al in a cycle": [0, 0, 0, 0.042, 0.13, 0.59, 2.2], "Ni from the precursor alone, with no sink for its carbon": [0, 0, 0.068, 0.86, 0.36, 0.23, 0.13], "the same if its residues can form solids": [0, 0, 0.068, 0.86, 0.36, 1.4, 13], "Ni from the precursor alone, if its residues can form solids, and its carbon graphite, with no barrier": [0, 0, 0.068, 1.1, 1.1, 7.3, 21], "atoms from Al(C2H5)3 alone, in one dose after a long exposure of the clean face": [0, 0, 0, 0.024, 0.13, 0.6, 2.2], "still_changing_in_the_last_cycle": "275 and 450 to 650 °C", "C left in broken ligands by its first dose": [0.25, 0.44, 0.8, 0.52, 0.2, 0.77, 0.74], "at_350_°C_where_the_cycles_give_no_growth": {"left_on_each_nm2": {"Al*": 13, "Al(C2H5)*": 4.7, "C2*": 4.2, "cyclo[C(CC)CCHCHCH]*": 0.12}, "most_limiting_step": "The face is still slowly filling with C, of which the doses remove less than they bring."}}, "r²SCAN+rVV10": {"outcomes": {"50 to 400 °C": "no growth of NiAl, with solid C favoured", "425 to 450 °C": "no growth of NiAl, with solid C favoured; the co-reactant by itself, from the clean face, goes on depositing its own metal", "475 °C": "the cycles deposit an excess of the co-reactant's metal, with solid C favoured; the co-reactant by itself, from the clean face, goes on depositing its own metal", "500 to 575 °C": "the cycles deposit an excess of the co-reactant's metal, with solid C favoured; the co-reactant by itself, from the clean face, goes on depositing its own metal; the precursor by itself deposits more if its residues can form Ni3C (which is unstable to its elements at 300 °C, and so stands for an impure film)", "600 to 625 °C": "the cycles deposit an excess of the co-reactant's metal, with solid C favoured; the precursor by itself deposits more if its residues can form Ni3C (which is unstable to its elements at 300 °C, and so stands for an impure film)", "650 °C": "no growth of NiAl, with solid C favoured; the precursor by itself deposits more if its residues can form Ni3C (which is unstable to its elements at 300 °C, and so stands for an impure film)"}, "°C": [100, 150, 200, 250, 300, 350, 400], "Ni in a cycle": [0, 0, 0, 0, 0, 0, 0], "Al in a cycle": [0, 0, 0, 0.021, 0.011, 0.038, 0.15], "Ni from the precursor alone, with no sink for its carbon": [0, 0, 0, 0.026, 0.0096, 0.023, 0.023], "Ni from the precursor alone, if its residues can form solids, and its carbon graphite, with no barrier": [0, 0, 0, 0.028, 0.025, 0.23, 1.1], "atoms from Al(C2H5)3 alone, in one dose after a long exposure of the clean face": [0, 0, 0, 0.023, 0.012, 0.031, 0.14], "still_changing_in_the_last_cycle": "275, 375 and 550 to 650 °C", "C left in broken ligands by its first dose": [4.5, 4.2, 3.8, 3.1, 3.4, 3.9, 2.5], "at_400_°C_where_the_cycles_give_no_growth": {"left_on_each_nm2": {"Al*": 13, "Al(C2H5)*": 4.7, "C2*": 4.0, "CCCHCHCC*": 0.17}}}, "optB88-vdW": {"outcomes": {"50 to 300 °C": "no growth of NiAl, with solid C favoured", "325 to 400 °C": "no growth of NiAl, with solid C favoured; the precursor by itself deposits more if its residues can form Ni3C (which is unstable to its elements at 300 °C, and so stands for an impure film)", "425 to 450 °C": "no growth of NiAl, with solid C favoured; the co-reactant by itself, from the clean face, goes on depositing its own metal; the precursor by itself deposits more if its residues can form Ni3C (which is unstable to its elements at 300 °C, and so stands for an impure film)", "475 °C": "the cycles deposit an excess of the co-reactant's metal, with solid C favoured; the co-reactant by itself, from the clean face, goes on depositing its own metal; the precursor by itself deposits more if its residues can form Ni3C (which is unstable to its elements at 300 °C, and so stands for an impure film)", "500 °C": "the cycles deposit an excess of the co-reactant's metal, with solid C favoured; the precursor by itself deposits more if its residues can form Ni3C (which is unstable to its elements at 300 °C, and so stands for an impure film)", "525 to 650 °C": "no growth of NiAl, with solid C favoured; the precursor by itself deposits more if its residues can form Ni3C (which is unstable to its elements at 300 °C, and so stands for an impure film)"}, "°C": [100, 150, 200, 250, 300, 350, 400], "Ni in a cycle": [0, 0, 0.01, 0, 0, 0, 0], "Al in a cycle": [0, 0, 0.042, 0.017, 0, 0.039, 0.14], "Ni from the precursor alone, with no sink for its carbon": [0, 0, 0.015, 0.49, 2.9, 1.2, 4.0], "the same if its residues can form solids": [0, 0, 0.015, 0.49, 3.0, 6.4, 38], "Ni from the precursor alone, if its residues can form solids, and its carbon graphite, with no barrier": [0, 0, 0.015, 0.49, 3.0, 7.4, 37], "atoms from Al(C2H5)3 alone, in one dose after a long exposure of the clean face": [0, 0, 0.0062, 0.019, 0, 0.025, 0.13], "still_changing_in_the_last_cycle": "375 and 500 to 650 °C", "C left in broken ligands by its first dose": [0.025, 0.15, 0.71, 1.3, 0.01, 0.053, 0.19], "at_400_°C_where_the_cycles_give_no_growth": {"left_on_each_nm2": {"Al*": 13, "Al(C2H5)*": 4.7, "C2*": 4.2, "cyclo[C(CC)CCHCHCH]*": 0.064}, "most_limiting_step": "The face is still slowly filling with C, of which the doses remove less than they bring."}}, "RPBE": {"outcomes": {"50 to 275 °C": "no growth of NiAl", "300 to 650 °C": "no growth of NiAl, with solid C favoured"}, "°C": [100, 150, 200, 250, 300, 350, 400], "Ni in a cycle": [0, 0, 0, 0, 0, 0, 0], "Al in a cycle": [0, 0, 0, 0, 0, 0, 0.0091], "Ni from the precursor alone, with no sink for its carbon": [0, 0, 0, 0, 0, 0, 0], "Ni from the precursor alone, if its residues can form solids, and its carbon graphite, with no barrier": [0, 0, 0, 0, 0, 0, 0], "still_changing_in_the_last_cycle": "500 to 575 and 625 °C", "C left in broken ligands by its first dose": [0, 0, 0, 0, 0, 0, 0], "at_400_°C_where_the_cycles_give_no_growth": {"left_on_each_nm2": {"Al*": 1.1, "C2*": 0.8, "CCCHCHCC*": 0.52, "cyclo[C(CC)CCHCHCH]*": 0.078}, "most_limiting_step": "The face is still slowly filling with C, of which the doses remove less than they bring."}}, "rev-vdW-DF2, if every adsorbate crowds every other": {"50 to 300 °C": "no growth of NiAl, with solid C favoured", "325 to 650 °C": "no growth of NiAl, with solid C favoured; the precursor by itself deposits more if its residues can form Ni3C (which is unstable to its elements at 300 °C, and so stands for an impure film)"}}, "one_simulated_cycle": {"about": "Cycle 100 of rev-vdW-DF2's simulation at 400 °C, on each nm². Only the largest amounts are given.", "doses": [{"dose": "Ni(EtCp)2", "gases_given_off_less_taken_up": {"C2H4(g)": 0.0099, "H2(g)": 0.0059}, "left_after_its_purge": {"Al*": 13, "Al(C2H5)*": 4.7, "C2*": 4.1, "cyclo[C(CC)CCHCHCH]*": 0.23}, "change_in_solids": {}}, {"dose": "Al(C2H5)3", "gases_given_off_less_taken_up": {"C2H4(g)": 6.3, "H2(g)": 3.8, "Al(C2H5)3(g)": -2.2, "C2H2(g)": 0.4, "C2H6(g)": 0.0095}, "left_after_its_purge": {"Al*": 13, "Al(C2H5)*": 4.7, "C2*": 4.1, "cyclo[C(CC)CCHCHCH]*": 0.23}, "change_in_solids": {"Al(s)": 2.2}}], "atoms_still_piling_up_in_each_cycle": {"C": 0.0062}}, "simulated_window_up_to_400_°C": {"rev-vdW-DF2": "none", "r²SCAN+rVV10": "none", "optB88-vdW": "none", "RPBE": "none", "agreement": "No functional has one.", "rev-vdW-DF2, if every adsorbate crowds every other": "none"}}